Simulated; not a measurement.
{"formula": "V3MnRu4", "space_group": "Pmmm", "property": "orbital make-up of the electronic states", "method": {"name": "r²SCAN, with Löwdin's projections of the states", "program": "our DFT code", "known_error": "In our tests on 61 crystals, our DFT code and VASP agreed within 0.05 eV on a centre and 1 point on a share nine times in ten, but another choice of orbitals often changes a share by 10 to 60% of itself, and typically moves a centre by 0.1 eV, or by 0.3 for an early metal's d and 0.7 for a metal's p."}, "notes": ["Our DFT code projects the states on free atoms' orbitals, made orthogonal by Löwdin's method, and our own script averages over energy, so counts and shares are approximate.", "A shell's centre is the mean energy of the middle 80% of its filled states, over all its element's atoms, and its marks are the means around their 10% and 90% points. Its count includes its share of the bonds, so a formally empty shell has one too.", "Energies are from the Fermi level, and states are counted down to −12 eV, or −17 for V 3d. A shell may have gaps between its marks, so its centre is a mean and needn't be a level. Weight in a distant band can pull a mark far out, and the centre too.", "Densities of states are of both spins, and are converged to about 5%, except beside narrow peaks and in dips. Those at the Fermi level are averaged over about 0.1 eV, so beside a steep edge they take in its tail.", "The rest of the states lies in shells that aren't named, such as most elements' outer s, or in no orbital, as between the atoms. Most metals' empty p shells aren't projected on, so their neighbours' counts and shares take in part of that weight.", "The remaining notes are on the crystal's structure and ground state.", "r²SCAN can give a metal moments that are too large, or that the real one lacks, and can choose the wrong order."], "structure": {"cell": {"a": 2.987, "b": 4.26, "c": 8.445}, "sites": [["V", "1a", 0, 0, 0], ["V", "2r", 0, 0.5, 0.2591], ["Mn", "1c", 0, 0, 0.5], ["Ru", "1f", 0.5, 0.5, 0], ["Ru", "1h", 0.5, 0.5, 0.5], ["Ru", "2s", 0.5, 0, 0.2373]], "relaxed_in": "r²SCAN", "starting_structure": "a calculated one from the Alexandria database"}, "values": {"filled_shells": {"V 3d": {"electrons_per_atom": 3.8, "centre_eV": -2.92, "lower_mark_eV": -5.0, "upper_mark_eV": -0.6}, "Mn 3d": {"electrons_per_atom": 5.5, "centre_eV": -3.09, "lower_mark_eV": -5.0, "upper_mark_eV": -1.0}, "Ru 4d": {"electrons_per_atom": 7.3, "centre_eV": -3.43, "lower_mark_eV": -5.2, "upper_mark_eV": -1.4}}, "states_at_the_fermi_level_per_eV_per_atom": 0.68, "mean_states_per_eV_per_atom_in_ranges_from_the_fermi_level": {"−1.5 to 0 eV": 0.6, "−0.3 to 0 eV": 0.51, "0 to 0.3 eV": 1.12, "0 to 1.5 eV": 1.68}, "shares_at_the_fermi_level_percent": {"V 3d": 65, "Ru 4d": 25, "Mn 3d": 4, "the rest": 6}, "states_at_the_fermi_level_per_eV_per_atom_of_its_element": {"V 3d": 1.16, "Mn 3d": 0.23, "Ru 4d": 0.34}}, "ground_state": {"method": "r²SCAN", "program": "our DFT code", "energy_above_hull_meV_per_atom": 26, "magnetic_order": "antiferromagnetic"}, "notes_on_the_results": {"notes": ["Within 1.5 eV of the Fermi level the density of states, per eV and atom and averaged over about 0.1 eV, is highest (2.06) at +0.95 eV. Within 1.5 eV of the Fermi level it is lowest (0.40) at −0.95 eV.", "The remaining notes are on the crystal's structure and ground state.", "The crystal lies 26 meV per atom above another structure of this formula, one built by analogy with a form of V₃Ru₄Si, in space group R-3m."]}, "run_times": {"this_property": ["Our DFT code, r²SCAN single point with density of states (16 atoms, 8×8×8 k-mesh, 14×14×14 k-mesh for the density of states, spin-polarised): 2.3 min on 16 vCPUs (Intel Xeon)."]}}